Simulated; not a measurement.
{"formula": "Zr2Te4O11Br2", "space_group": "P-1", "property": "orbital make-up of the electronic states", "method": {"name": "r²SCAN+rVV10, with Löwdin's projections of the states", "program": "our DFT code", "known_error": "In our tests on 61 crystals, our DFT code and VASP agreed within 0.05 eV on a centre and 1 point on a share nine times in ten, but another choice of orbitals often changes a share by 10 to 60% of itself, and typically moves a centre by 0.1 eV, or by 0.3 for an early metal's d and 0.7 for a metal's p."}, "notes": ["Our DFT code projects the states on free atoms' orbitals, made orthogonal by Löwdin's method, and our own script averages over energy, so counts and shares are approximate.", "A shell's centre is the mean energy of the middle 80% of its filled states, over all its element's atoms, and its marks are the means around their 10% and 90% points. Its count includes its share of the bonds, so a formally empty shell has one too.", "What a shell has below the lowest energy that is counted, as in the 2s bands of N, O and F, is left out, so its count can be short.", "Energies are from the valence-band top, and states are counted down to −12 eV, or −17 for Te 5s. A shell may have gaps between its marks, so its centre is a mean and needn't be a level. Weight in a distant band can pull a mark far out, and the centre too.", "The shares of the highest filled and the lowest empty state are means over any states that are degenerate with them. Those within 0.3 eV can differ, since a flatter band nearby can outweigh that state.", "The rest of the states lies in shells that aren't named, such as most elements' outer s, or in no orbital, as between the atoms. Most metals' empty p shells aren't projected on, so their neighbours' counts and shares take in part of that weight.", "These states are calculated without spin–orbit coupling, which would split Br 4p and Te 5p.", "The remaining notes are on the crystal's structure and ground state.", "The gap in r²SCAN+rVV10 is typically 20 to 30% too narrow, by our tests."], "values": {"filled_shells": {"Zr 4d": {"electrons_per_atom": 1.7, "centre_eV": -3.88, "lower_mark_eV": -6.7, "upper_mark_eV": -1.8}, "Te 5s": {"electrons_per_atom": 1.4, "centre_eV": -8.41, "lower_mark_eV": -11.0, "upper_mark_eV": -1.3}, "Te 5p": {"electrons_per_atom": 1.9, "centre_eV": -4.56, "lower_mark_eV": -6.6, "upper_mark_eV": -1.7}, "Br 4p": {"electrons_per_atom": 5.6, "centre_eV": -1.05, "lower_mark_eV": -3.0, "upper_mark_eV": -0.4}, "O 2p": {"electrons_per_atom": 5.0, "centre_eV": -3.02, "lower_mark_eV": -6.4, "upper_mark_eV": -1.2}}, "shares_within_0.3_eV_of_the_valence_band_top_percent": {"Br 4p": 58, "O 2p": 21, "Te 5s": 12, "Te 5p": 6, "Zr 4d": 1, "the rest": 2}, "shares_within_0.3_eV_of_the_conduction_band_bottom_percent": {"Te 5p": 55, "O 2p": 15, "Zr 4d": 13, "Br 4p": 3, "Te 5s": 1, "the rest": 14}, "shares_of_the_highest_filled_state_percent": {"Br 4p": 56, "O 2p": 23, "Te 5s": 13, "Te 5p": 5, "the rest": 2}, "shares_of_the_lowest_empty_state_percent": {"Te 5p": 55, "O 2p": 14, "Zr 4d": 13, "Br 4p": 3, "Te 5s": 1, "the rest": 14}}, "structure": {"cell": {"a": 7.818, "b": 9.487, "c": 10.542, "alpha": 112.05, "beta": 106.34, "gamma": 99.6}, "sites": [["Zr", "2i", 0.1138, 0.3891, 0.3799], ["Zr", "2i", 0.3746, 0.111, 0.1085], ["Te", "2i", 0.0211, 0.2692, 0.0084], ["Te", "2i", 0.2307, 0.0264, 0.7455], ["Te", "2i", 0.2464, 0.4998, 0.7812], ["Te", "2i", 0.4933, 0.7714, 0.4806], ["Br", "2i", 0.1035, 0.876, 0.3671], ["Br", "2i", 0.3691, 0.617, 0.1127], ["O", "2i", 0.0642, 0.606, 0.8254], ["O", "2i", 0.0757, 0.8264, 0.6831], ["O", "2i", 0.104, 0.4884, 0.5956], ["O", "2i", 0.167, 0.9139, 0.0497], ["O", "2i", 0.1838, 0.1387, 0.9227], ["O", "2i", 0.1859, 0.2606, 0.179], ["O", "2i", 0.2976, 0.591, 0.4209], ["O", "2i", 0.3183, 0.3258, 0.504], ["O", "2i", 0.4198, 0.012, 0.897], ["O", "2i", 0.4366, 0.6753, 0.8299], ["O", "2i", 0.4841, 0.1336, 0.3227]], "relaxed_in": "r²SCAN+rVV10", "starting_structure": "a measured one from the Crystallography Open Database"}, "ground_state": {"method": "r²SCAN+rVV10", "program": "our DFT code", "energy_above_hull_meV_per_atom": 0, "magnetic_order": "none"}, "run_times": {"this_property": ["Our DFT code, r²SCAN+rVV10 single point with density of states (38 atoms, 36 k-points, 336-point k-mesh for the density of states): 2.6 min on 16 vCPUs (AMD EPYC)."]}}